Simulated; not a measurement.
{"formula": "Ba2Cu2Cd2S5", "space_group": "C2/m", "property": "point defect", "of": {"defect": "Cu vacancy"}, "method": {"name": "r²SCAN supercell at one k-point, searched from several starting structures in PBEsol, corrected for its size, and set against HSE06's band edges", "program": "VASP 6.6.1, with our DFT code for the band edges and the permittivity, and pydefect 0.10.1 for the correction", "known_error": "This sort of defect wasn't checked systematically, but donors' levels deeper than 0.1 eV were 0.4 eV from measured ones on average, and anion vacancies' 0.6 eV, and localised holes were up to 0.8 eV too deep; formation energies were 0.5 eV off for Schottky and Frenkel pairs, nearly all in halides, and a like calculation of neutral oxygen vacancies was 0.8 eV off."}, "notes": ["Charges from +1 to −1 were calculated, in a supercell of 55 atoms whose images lie 10.1 Å apart. There, at one mean-value k-point, away from Γ, VASP relaxed eight defect structures with PBEsol, and then, with r²SCAN, the best at each charge that the defect held. A relaxation stops, often at its first step in the second functional, once it is predicted to gain under 4 meV more in the first or 8 meV in the second, and that gain is counted. One that runs out of steps may have up to 50 meV left. The size correction (after Kumagai and Oba) uses a static permittivity of 11.6 to 19.9 by axis.", "Only the nearest neighbours are listed, so longer bonds may be left out.", "The remaining notes are on the crystal's structure and ground state.", "r²SCAN puts Cu's and Ag's filled d levels too high, so such a compound's gap is typically 0.6 to 1.1 eV too narrow, and can close."], "caution": "Some of these results are doubtful; see the notes after them.", "values": {"host_band_gap_eV": 2.19, "stable_charges": [0, -1], "further_charges_may_be_stable": true, "transition_levels": [{"charges": "0/-1", "above_valence_band_eV": 0.21, "below_conduction_band_eV": 1.98}], "formation_energy_with_fermi_level_at_valence_band_top_eV": {"+1": 1.47, "0": 0.93, "-1": 1.14}, "formation_energy_with_fermi_level_in_mid_gap_eV": 0.04, "growth_for_these_energies": {"favours_the_defect": "most", "chemical_potentials_from_elements_at_0_K_eV": {"Cu": 0.0}, "in_equilibrium_with": ["the phases into which the crystal would decompose, in its place", "elemental Cu"]}, "unpaired_electrons": {"0": 1, "-1": 0}}, "structure": {"cell": {"a": 14.717, "b": 4.102, "c": 9.204, "beta": 113.58}, "sites": [["Ba", "4i", 0.3298, 0, 0.8038], ["Cu", "4i", 0.3759, 0, 0.4533], ["Cd", "4i", 0.0503, 0, 0.7572], ["S", "2a", 0, 0, 0], ["S", "4i", 0.1285, 0, 0.4409], ["S", "4i", 0.3369, 0, 0.1852]], "relaxed_in": "r²SCAN", "starting_structure": "a calculated one from the Open Quantum Materials Database"}, "ground_state": {"method": "r²SCAN", "program": "our DFT code", "energy_above_hull_meV_per_atom": 9, "magnetic_order": "none"}, "notes_on_the_results": {"notes": ["Aligned by the mean electrostatic potential, HSE06's valence-band top lies 0.61 eV below r²SCAN's, and its conduction-band bottom 0.09 eV above r²SCAN's, whose gap is 1.49 eV with the supercell's settings. Unless it is said below, a deep level stays put while those edges move, so its depth changes by that edge's shift.", "At the level (0/−1) the hole is localised on a single Cu (one with 3 S neighbours). Its energy is taken from the orbital that it empties, in the distorted cell with that orbital filled, since r²SCAN would spread it out, and moves with the valence-band top from r²SCAN to HSE06. In our tests holes that spread this far over their neighbours came out 0.2 to 0.3 eV too deep in a cell of the usual size. So this acceptor may really be shallow. It isn't known whether the defect can turn positive, since no starting structure put a second hole into the first one's distortion.", "At a charge of −1, its 3 nearest S (at first 2.29 Å away) move about 0.15 Å outwards. At a charge of 0 the defect has the localised hole. 41% of its orbital is on one Cu, with 16% on another Cu and 22% in all on three S nearby. The first Cu's 3 bonds to S, of 2.25 to 2.31 Å, shorten by between 0.02 and 0.06 Å.", "At a charge of +1 it or the atoms near it can rearrange, but the best such structure that was found misses being stable by 0.54 eV where it comes nearest: one S atom nearby moves 1.3 Å towards the site, and then has 1 S at 2.16 Å and 1 Cd at 2.58 Å.", "These energies put the crystal 9 meV per atom above its competing phases of other formulas, which is within the functional's error, so it is taken as level with them, which narrows the chemical potentials' range or fixes them.", "The following capture's numbers are only for information, and aren't settled, since the carrier is loosely trapped, and in GaN such a one's emission came out 0.8 eV too low. At a charge of 0 the defect can capture an electron from the conduction-band bottom, which frees 1.98 eV. The atoms then move, by 2.9 amu^½ Å in mass-weighted distance, and give 0.26 eV to phonons, so the emission peaks at 1.72 eV. Of that relaxation, 0.12 eV is the correction for the cell's size, mostly for the ions' polarisation beyond it. The motion and its forces are only those within the cell. By the forces that set off that motion, the phonons' mean energy is 24 meV, and so the Huang–Rhys factor is 11. That makes the band 0.19 eV wide at half its height in the cold, and 0.28 eV at 300 K. The two states' parabolas cross 2.8 eV up, which is the classical barrier to capture without light. Any error in HSE06's gap passes into these energies.", "With the Fermi level less than 1.05 eV below the conduction-band bottom its energy is below zero, so it would form until it had pushed the Fermi level back."]}, "run_times": {"this_property": ["Our DFT code, r²SCAN single point (11 atoms, 36 k-points): 12 s on 4 vCPUs (Intel Xeon).", "Our DFT code, HSE06 single point with band energies (11 atoms, 60 k-points, bands at 5 k-points): 3.1 min on 16 vCPUs (Intel Xeon).", "Our DFT code, r²SCAN single point with band energies (11 atoms, 108 k-points, bands at 4 k-points): 21 s on 4 vCPUs (Intel Xeon).", "Our DFT code, r²SCAN DFPT Γ-point phonons, permittivity and Born charges with their ground state (11 atoms, 108 k-points, further k-points of its own for the field's response): 80 s on 16 vCPUs (AMD EPYC).", "pydefect, finite-size charge corrections, 16 runs: 2 to 5 s each on 4 vCPUs, summing to 44 s.", "Its runs, timed or not, include those on the perfect crystal, and any on an element, but not those behind its hull of competing phases."]}}